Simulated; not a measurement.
{"formula": "KNaAgP", "space_group": "P2_1/m", "property": "orbital make-up of the electronic states", "method": {"name": "r²SCAN+rVV10, with Löwdin's projections of the states", "program": "our DFT code", "known_error": "In our tests on 61 crystals, our DFT code and VASP agreed within 0.05 eV on a centre and 1 point on a share nine times in ten, but another choice of orbitals often changes a share by 10 to 60% of itself, and typically moves a centre by 0.1 eV, or by 0.3 for an early metal's d and 0.7 for a metal's p."}, "notes": ["Our DFT code projects the states on free atoms' orbitals, made orthogonal by Löwdin's method, and our own script averages over energy, so counts and shares are approximate.", "A shell's centre is the mean energy of the middle 80% of its filled states, over all its element's atoms, and its marks are the means around their 10% and 90% points. Its count includes its share of the bonds, so a formally empty shell has one too.", "Energies are from the valence-band top, and states are counted down to −12 eV, or −17 for K 3p and P 3p. A shell may have gaps between its marks, so its centre is a mean and needn't be a level. Weight in a distant band can pull a mark far out, and the centre too.", "The shares of the highest filled and the lowest empty state are means over any states that are degenerate with them. Those within 0.3 eV can differ, since a flatter band nearby can outweigh that state.", "The remaining notes are on the crystal's structure and ground state.", "The gap in r²SCAN+rVV10 is typically 20 to 30% too narrow, by our tests."], "caution": "Some of these results are doubtful; see the notes after them.", "structure": {"cell": {"a": 5.727, "b": 5.63, "c": 6.209, "beta": 102.64}, "sites": [["K", "2e", 0.4521, 0.25, 0.811], ["Na", "2e", 0.8189, 0.25, 0.4879], ["Ag", "2a", 0, 0, 0], ["P", "2e", 0.2415, 0.25, 0.2858]], "relaxed_in": "r²SCAN+rVV10", "starting_structure": "a calculated one from the Open Quantum Materials Database"}, "values": {"filled_shells": {"K 3p": {"electrons_per_atom": 6.0, "centre_eV": -14.43, "lower_mark_eV": -14.5, "upper_mark_eV": -14.3}, "Ag 4d": {"electrons_per_atom": 9.8, "centre_eV": -4.35, "lower_mark_eV": -5.1, "upper_mark_eV": -3.4}, "P 3p": {"electrons_per_atom": 4.5, "centre_eV": -1.32, "lower_mark_eV": -3.9, "upper_mark_eV": -0.4}}, "shares_within_0.3_eV_of_the_valence_band_top_percent": {"P 3p": 76, "Ag 4d": 12, "the rest": 12}, "shares_within_0.3_eV_of_the_conduction_band_bottom_percent": {"P 3p": 7, "Ag 4d": 1, "the rest": 92}, "shares_of_the_highest_filled_state_percent": {"P 3p": 56, "Ag 4d": 26, "the rest": 18}, "shares_of_the_lowest_empty_state_percent": {"P 3p": 2, "the rest": 98}}, "ground_state": {"method": "r²SCAN+rVV10", "program": "our DFT code", "energy_above_hull_meV_per_atom": 18, "magnetic_order": "none"}, "notes_on_the_results": {"notes": ["The highest energy at which K 3p holds most of the states is −14.25 eV, and the next band begins 4.20 eV above that.", "The rest of the states lies in shells that aren't named, such as most elements' outer s, or in no orbital, as between the atoms. At the conduction-band bottom it is so large that the named shells are a poor description. Most metals' empty p shells aren't projected on, so their neighbours' counts and shares take in part of that weight."]}, "run_times": {"this_property": ["Our DFT code, r²SCAN+rVV10 single point with density of states (8 atoms, 100 k-points, 900-point k-mesh for the density of states): 37 s on 16 vCPUs (Intel Xeon)."]}}